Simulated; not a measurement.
{"formula": "Mg3HgTe4", "space_group": "P-43m", "property": "point defect", "of": {"defect": "Al on Mg's site"}, "method": {"name": "DD-RSH-CAM supercell at one k-point, with the atoms held where r²SCAN+rVV10 left them after a search in PBEsol, and corrected for its size", "program": "VASP 6.6.1, with our DFT code for the band gap and the permittivities, and pydefect 0.10.1 for the correction", "known_error": "Seventeen donors' levels were 0.19 eV from measured ones on average, but the six deeper than 0.1 eV were 0.4 off and the worst 1.7."}, "notes": ["Charges from +1 to −1 were calculated, in a supercell of 48 atoms whose images lie 11.2 Å apart. There, at one mean-value k-point, away from Γ, VASP relaxed eight defect structures with PBEsol, and then, with r²SCAN+rVV10, the best at each charge that the defect held. A relaxation stops, often at its first step in the second functional, once it is predicted to gain under 4 meV more in the first or 8 meV in the second, and that gain is counted. One that runs out of steps may have up to 50 meV left. The size correction (after Kumagai and Oba) uses a static permittivity of 10.0.", "VASP then ran DD-RSH-CAM on four of the defect's structures and on the perfect cell, with the atoms held. Those are the states that were stable in r²SCAN or might become so, and the hybrid hasn't tested any other charge. The valence-band top is the perfect cell's highest level, moved by r²SCAN's step from its k-point to the true top, and the gap of 2.5 eV is DD-RSH-CAM's by our DFT code. These values leave out spin–orbit coupling, which narrows the ground state's gap by 0.24 eV. DD-RSH-CAM's share of exact exchange falls from 100% at short range to 16% at long range, which is the inverse of the crystal's electronic permittivity, and is half way between at 0.4 Å.", "Only the nearest neighbours are listed, so longer bonds may be left out.", "A shallow level's depth isn't the hybrid's own, since the model takes its mass and permittivity from the study in r²SCAN.", "The remaining notes are on the crystal's structure and ground state.", "The gap in r²SCAN+rVV10 is typically 20 to 30% too narrow, by our tests.", "With spin–orbit coupling a gap in r²SCAN+rVV10 is usually too narrow, so it needn't be nearer the real one than the gap without."], "caution": "Some of these results are doubtful; see the notes after them.", "structure": {"cell": {"a": 6.459}, "sites": [["Mg", "3c", 0, 0.5, 0.5], ["Hg", "1a", 0, 0, 0], ["Te", "4e", 0.2538, 0.2538, 0.2538]], "relaxed_in": "r²SCAN+rVV10", "starting_structure": "a calculated one, made by putting other elements into a structure from the Materials Project or the Crystallography Open Database and relaxing it with the learned potential PET-OMat"}, "values": {"host_band_gap_eV": 2.52, "stable_charges": [1, 0], "transition_levels": [{"charges": "+1/0", "above_valence_band_eV": 2.49, "below_conduction_band_eV": 0.03, "kind": "shallow donor"}]}, "ground_state": {"method": "r²SCAN+rVV10", "program": "our DFT code", "energy_above_hull_meV_per_atom": 10, "magnetic_order": "none"}, "notes_on_the_results": {"notes": ["As the Fermi level rises through the gap, the defect's charge goes from +1 to 0. (+1/0) is shallow: no deeper state of its electron was found, and a hydrogen-like model with a calculated band mass of 0.18 free-electron masses binds it by roughly 0.025 eV. No negative state was found to be stable in the gap (though the crossing (+1/−1) lies only 0.03 eV inside the conduction band).", "Counting from the valence-band top, the study from r²SCAN+rVV10's energies, in HSE06's gap of 2.0 eV, has (+1/0) shallow, about 0.025 eV from the conduction-band bottom by a hydrogen-like model.", "At a charge of +1, it has 4 Te at 2.65 Å, where Mg had 4 Te at 2.78 Å.", "At a charge of −1 the extra electrons spread widely from each of the search's usual starting structures that settled in PBEsol, whose conduction band lies too low. So two distorted starting structures were relaxed again at a k-point where that band lies 0.23 eV higher. The lowest structure that kept those electrons localised was relaxed in r²SCAN+rVV10 at the usual k-point, and kept them there too.", "These further numbers aren't settled. Another state at a charge of 0 isn't counted, since some of the charge is in a band. If it is counted, then by DD-RSH-CAM's own states, at +1, 0 and −1, (+1/0) lies 0.23 eV inside the conduction band. The energy of so spread an electron depends on the cell. At its one k-point, the perfect crystal's lowest empty level lies 0.75 eV above the conduction-band bottom, and the electron gains up to 0.25 eV by exchange with itself."]}, "run_times": {"this_property": ["Our DFT code, r²SCAN DFPT permittivity and Born charges with their ground state (8 atoms, 54 k-points, further k-points of its own for the field's response): 50 s on 4 vCPUs (AMD EPYC).", "Our DFT code, RPA@r²SCAN dielectric matrix at one q-point with its ground state (8 atoms, 4 k-points, 1,124 empty bands, 150 eV screening cutoff): 26 s on 16 vCPUs (AMD EPYC).", "Our DFT code, DD-RSH-CAM single point (8 atoms, 32 k-points): 21 s on 16 vCPUs (AMD EPYC).", "Our DFT code, r²SCAN single point, 2 runs (8 atoms): 6 s (128 k-points) and 9 s (32 k-points) on 4 vCPUs (AMD EPYC).", "Our DFT code, r²SCAN single point with band energies, 3 runs (8 atoms): from 5 s (32 k-points, bands at 4 k-points) to 6 s (5×5×5 k-mesh, bands at 4 k-points) on 4 vCPUs, summing to 17 s.", "Our DFT code, HSE06 single point (8 atoms, 32 k-points): 12 s on 16 vCPUs (AMD EPYC).", "Our DFT code, r²SCAN DFPT Γ-point phonons, permittivity and Born charges with their ground state (8 atoms, 54 k-points, further k-points of its own for the field's response): 3.1 min on 4 vCPUs (Intel Xeon Platinum 8488C).", "pydefect, finite-size charge corrections, 11 runs: 2 to 3 s each on 4 vCPUs (AMD EPYC), summing to 27 s.", "Its runs, timed or not, include those on the perfect crystal, and the semilocal search for the defect's structures."]}}